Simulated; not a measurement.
{"title": "Diffusion of Ga through NiSi, by Si vacancies", "series": ["Ga in silicides, on a non-metal's site", "Guests in NiSi, on the Si site"], "method": "Plane-wave PAW DFT in our DFT code, in a neutral periodic cell of the ideal crystal, of fixed size, at 0 K, with no zero-point energy or spin–orbit coupling. The learned potential PET-MAD-S 1.6 proposed starting structures, and gives none of the values. r²SCAN relaxed them with quicker settings: a 2×2×2 k-mesh, a smearing of 0.2 eV, coarser grids, larger cores for a host's late metals, and plane waves that fade out around 390 eV. r²SCAN's energies are single points at those structures, on a 6×6×6 mesh (interpolated from a coarser one) with that cutoff at 510 eV and a search for lower electronic and magnetic states, and are extrapolated from a smearing of 0.1 eV to none. PBEsol, RPBE and optB86b-vdW gave single points on the coarse mesh, with spin only where r²SCAN has moments and with those structures stretched to each one's own lattice, and take r²SCAN's correction for the mesh.", "search": "The potential found 18 forms and tried 82 paths between them. r²SCAN then made 22 relaxations, screened the saddles that could matter by single points, and made 21 climbing-image elastic bands, from bent starts. No saddle's vibrations were calculated. The search allows one vacancy, within 4.8 Å of the guest, and at most one host atom on a wrong site, so it leaves out clusters of vacancies. This is diffusion through the perfect lattice, while in a real film grain boundaries are often much faster.", "definitions": "The migration barrier is the highest saddle of the lowest path found on which the guest can travel without end, over the defect's lowest form. The pair has to travel as a whole, so the vacancy must also get round the guest, or leave it and come back. A binding energy is positive where the two attract. The activation energies are the highest saddle over the lone guest on its site, with and without the cost of making the vacancy, and hold at low temperature while few guests are paired. But where a vacancy costs less than the binding energy, most guests on these sites are paired in equilibrium, so the one with equilibrium vacancies counts from the pair, and equals the migration barrier. Clusters aren't allowed for. A guest that prefers another sort of site has to pay that difference too. A removed host atom goes to a reservoir at either of two limits. Each is where the host meets that pure element (face-centred cubic Ni; diamond-cubic Si) or, if that comes first, where the other element's vacancies cost nothing. Each method has its own limits, which are named as in r²SCAN. These are outer bounds, which ignore antisites, the host's other compounds and any that the guest would form. A relaxation volume is by how much the defect would swell the crystal at a fixed shape (which the bulk modulus also assumes), and directions are on the conventional cell's three axes.", "known_errors": "Against measurements, the main method's activation energies with equilibrium vacancies, taken at a pure element's chemical potential or midway between the two and not at these records' narrower limits, were 51% off on average (2.25 eV, and at worst 101% too high, for Mo in MoSi₂) for 10 cases in TiC, ZrC, NbC, NiAl, MoSi₂, TiSi₂, CoSi₂ and TiN, and 9 were too high. That misses our mark for the values. The other functionals erred alike. The cell's size and the search's limits explain a part. The rest, which wasn't tested, is probably that real samples are off stoichiometry, and diffuse by clusters of defects or along boundaries. So diffusion in a real film may be many decades faster. The barrier wasn't checked apart from the other terms. In tests, a final mesh 1.6 times as dense moved 9 barriers by 0.01 eV on average (0.4% of their size, and 0.03 eV at most), and 21 vacancies' formation energies by 0.03 eV on average (1.4% of their size, and 0.13 eV at most). Cells of twice the size moved 14 barriers by 0.09 eV on average (3.0% of their size, and 0.39 eV at most), and 12 vacancies' formation energies by 0.07 eV on average (2.3% of their size, and 0.29 eV at most). VASP in our DFT code's place moved 7 barriers by 0.01 eV on average (0.3% of their size, and 0.02 eV at most), and 4 vacancies' formation energies by 0.01 eV on average (0.3% of their size, and 0.02 eV at most). The search can miss a lower path or form. Of 53 routes that a test searched again, twice as hard and with other potentials, 4 ended with a saddle or a resting form over 0.1 eV lower, and 2 with one that much higher, by up to 23% of the barrier. Binding energies are less sure in proportion. The denser mesh moved 7 of them by 0.03 eV on average (9% of their size, and 0.06 eV at most), and the larger cells moved 10 by 0.04 eV (10%, and 0.14 eV at most).", "doubts": ["Some of these results are doubtful; see the notes after them."], "host": {"name": "NiSi", "structure": "MnP type", "space_group": "Pnma (62)", "r²SCAN lattice constants, Å": [5.113, 3.343, 5.57], "r²SCAN bulk modulus, GPa": 182, "supercell": "96 sites, at least 11.14 Å from their images", "formation energy, eV per atom": {"r²SCAN": -0.47, "PBEsol": -0.59, "RPBE": -0.46, "optB86b-vdW": -0.49}, "r²SCAN mean Bader charges, e": {"Ni": -0.53, "Si": 0.53}, "r²SCAN chemical potentials, in eV from the pure elements'": {"Ni-rich": {"Ni": 0.0, "Si": -0.95}, "Si-rich": {"Ni": -0.95, "Si": 0.0}}}, "values": {"migration barrier, eV": {"r²SCAN": 1.48, "PBEsol": 1.6, "RPBE": 1.37, "optB86b-vdW": 1.48}, "vacancy's formation energy, eV": {"against pure Si": {"r²SCAN": 1.65, "PBEsol": 2.08, "RPBE": 1.49, "optB86b-vdW": 1.74}, "Ni-rich": {"r²SCAN": 0.7, "PBEsol": 0.9, "RPBE": 0.56, "optB86b-vdW": 0.76}, "Si-rich": {"r²SCAN": 1.65, "PBEsol": 2.08, "RPBE": 1.49, "optB86b-vdW": 1.74}}, "activation energy with equilibrium vacancies, eV": {"Ni-rich": {"r²SCAN": 2.23, "PBEsol": 2.56, "RPBE": 1.97, "optB86b-vdW": 2.3}, "Si-rich": {"r²SCAN": 3.18, "PBEsol": 3.74, "RPBE": 2.9, "optB86b-vdW": 3.28}}, "binding energy of the lowest pair, eV": {"r²SCAN": -0.05, "PBEsol": -0.06, "RPBE": -0.04, "optB86b-vdW": -0.06}, "activation energy at a fixed concentration of vacancies, eV": {"r²SCAN": 1.53, "PBEsol": 1.66, "RPBE": 1.41, "optB86b-vdW": 1.54}, "r²SCAN binding energy of a pair 4.51 Å apart, eV": -0.07, "the path's highest hop that moves the guest": {"in which": "the guest moves 2.33 Å", "its top over the lowest pair, eV": {"r²SCAN": 0.6, "PBEsol": 0.59, "RPBE": 0.5, "optB86b-vdW": 0.57}}, "directions": "That barrier is for travel along [0 1 0] or any equivalent. A vacancy that goes further than 4.8 Å from the guest wasn't tried, and might open more directions at that barrier.", "migration barrier in all three dimensions (an upper bound), eV": {"r²SCAN": 1.55, "PBEsol": 1.65, "RPBE": 1.5, "optB86b-vdW": 1.54}, "agreement": "r²SCAN, PBEsol, RPBE and optB86b-vdW put the migration barrier from 1.37 to 1.60 eV, a spread of 16% of r²SCAN's value."}, "rates": {"about": "Each is log₁₀ of a rate in s⁻¹, as ν exp(−E/kT) with that functional's energy. ν is 9.1 THz, the frequency in a sine-shaped well of the limiting hop's r²SCAN height, length and mass. That leaves out the entropy and the number of equivalent hops, which can add two or more decades, and an error of 0.1 eV is 0.75 decades at 400 °C.", "one pair's passages over the highest saddle": {"100 °C": {"r²SCAN": -7.0, "PBEsol": -8.7, "RPBE": -5.5, "optB86b-vdW": -7.0}, "400 °C": {"r²SCAN": 1.9, "PBEsol": 0.9, "RPBE": 2.7, "optB86b-vdW": 1.9}, "800 °C": {"r²SCAN": 6.0, "PBEsol": 5.4, "RPBE": 6.5, "optB86b-vdW": 6.0}}}, "the lowest form, in r²SCAN": {"form": "The guest is on a site of Si, 0.16 Å from its centre. Empty site: Si (2.5 Å from the guest).", "guest's nearest atoms' distances, Å": {"Ni": [2.33, 2.38, 2.4, 2.44, 2.44, 2.57], "Si": [2.6, 2.99]}, "guest's Bader charge, e": 0.44, "guest's Bader volume, Å³": 13.1, "guest's moment, μB": 0.0, "relaxation volume, Å³": -2.8, "atoms around the guest (x y z from it, Å)": "Ni 0.84 -1.65 -1.42; Ni -1.82 0.11 1.53; Ni 0.72 0.17 2.28; Ni 0.87 1.86 -1.32; Ni -1.73 -1.61 -0.63; Ni -1.73 1.80 -0.61; Si 1.70 1.74 0.92; Si 2.38 0.08 -1.82; Si -0.03 -3.15 0.02; Si -2.66 0.10 -1.86; Si -0.80 -1.54 2.75; Si -0.84 -1.57 -2.83; Si -0.84 1.79 2.78; Si -0.83 1.80 -2.79; Si -0.12 3.43 0.01; Ni 0.76 0.13 -3.41"}, "the highest saddle, in r²SCAN": {"on a hop in which": "an atom of Si moves 1.76 Å", "that atom's nearest atoms' distances, Å": {"Ni": [2.12, 2.24, 2.25, 2.32, 2.74], "Ga": [2.31], "Si": [2.52]}, "guest's nearest atoms' distances, Å": {"Ni": [2.28, 2.31, 2.37, 2.39, 2.49, 2.6], "Si": [2.31, 2.87]}, "guest's Bader charge, e": 0.37, "guest's Bader volume, Å³": 12.3, "guest's moment, μB": 0.0, "relaxation volume, Å³": 2.3, "atoms around the guest (x y z from it, Å)": "Ni -1.54 0.05 1.68; Si 2.19 0.55 0.48; Ni -1.40 -1.75 -0.55; Ni -1.40 1.83 -0.54; Ni 1.22 -1.60 -1.28; Ni 1.24 1.75 -1.27; Ni 1.07 0.04 2.37; Si -2.28 0.04 -1.74; Si -0.46 -1.64 -2.73; Si 0.36 -3.20 0.11; Si -0.48 1.74 -2.72; Si -0.45 -1.61 2.85; Si 0.33 3.32 0.12; Si -0.44 1.71 2.85; Si 2.81 0.04 -1.91"}, "path": {"about": "Energies here are r²SCAN's with the quicker settings, over form A, which is the lowest with the final ones. These hops can be repeated without end, and each round advances the guest by 1.67 Å along [0 1 0] on average.", "forms": {"A": {"energy, eV": 0.0, "form": "The guest is on a site of Si, 0.16 Å from its centre. Empty site: Si (2.5 Å from the guest)."}, "B": {"energy, eV": 1.38, "form": "The guest is on a site of Si, 0.32 Å from its centre. Empty or shared sites: Si (2.9 Å from the guest), Si (2.9 Å from the guest). An atom of Si (2.3 Å from the guest) lies off the sites, 2.12 Å from an atom of Ni."}}, "hops": [{"from": "A", "to": "B", "in which": "an atom of Si moves 1.76 Å", "top, eV": 1.48}, {"from": "B", "to": "A", "in which": "an atom of Si moves 1.76 Å", "top, eV": 1.48}, {"from": "A", "to": "A", "in which": "the guest moves 2.33 Å", "top, eV": 0.59}]}, "notes_on_the_results": {"doubts": ["A host atom's hop limits the path, and atoms can take wrong sites well under its top. Cycles with two host atoms on wrong sites weren't tried, so the barrier is an upper bound."]}, "run_times": ["r²SCAN relaxation of the perfect supercell, in our DFT code (96 atoms): 26 s on 16 vCPUs (AMD EPYC).", "r²SCAN single points at the full cutoff, on the fine mesh with a search for lower electronic states, and on the coarse mesh, in our DFT code, 11 runs (95 to 96 atoms): 613 to 2,926 s each on 16 vCPUs (AMD EPYC, Intel Xeon).", "single points in PBEsol, RPBE, optB86b-vdW, in our DFT code, 4 runs (95 to 96 atoms): 66 to 892 s each on 8 vCPUs (AMD EPYC).", "relaxations of a reference crystal or molecule in each functional, in our DFT code, 8 runs (1 to 8 atoms): 6 to 79 s each on 8 vCPUs (AMD EPYC).", "a search for forms and paths with the learned potential PET-MAD-S 1.6, which only proposes structures (95 atoms): 585 s on 8 vCPUs (Intel Xeon).", "a stretch of the search for the lowest path, which is many r²SCAN relaxations and elastic bands, in our DFT code, 3 runs (95 atoms): 1,864 to 3,124 s each on 16 vCPUs (Intel Xeon).", "a search for single sites' forms with the learned potential PET-MAD-S 1.6, which only proposes structures, 2 runs (95 to 96 atoms): 85 to 268 s each on 4 vCPUs (AMD EPYC, Intel Xeon).", "r²SCAN relaxations of one site, in our DFT code, 2 runs (95 to 96 atoms): 38 to 129 s each on 8 vCPUs (AMD EPYC)."]}